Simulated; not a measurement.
{"formula": "InSb", "space_group": "F-43m", "property": "the optical frequencies, with the atoms that move in each", "method": {"name": "lattice dynamics at Γ, starting from the crystal as relaxed in r²SCAN0", "program": "our DFT code", "run_in": "r²SCAN0", "as_run": ["Our DFT code calculated the vibrations at Γ by perturbation theory in r²SCAN0, for the relaxed crystal."], "in_general": "The harmonic frequencies at the zone centre of the primitive cell are calculated in the ground state's own method and magnetic order, for a metal or an insulator. They leave out the longitudinal shift, anharmonicity and the rest of the zone, so they can't show that a crystal is stable. Against 15 or more crystals' measurements, r²SCAN's and HSE06's highest frequency was typically 2 or 3% off, more if soft. Our DFT code gives the force constants, or VASP the forces on displaced atoms, from which our own scripts take them. The scripts impose the crystal's symmetry and the acoustic sum rule, and find the modes."}, "notes": ["Our DFT code calculated the vibrations at Γ by perturbation theory in r²SCAN0, for the relaxed crystal."], "values": {"lowest_optical_vibration_at_Γ_in_cm⁻¹": 183, "highest_vibration_at_Γ_without_the_longitudinal_shift_in_cm⁻¹": 183}, "structure": {"cell": {"a": 6.502}, "sites": [["In", "4a", 0, 0, 0], ["Sb", "4c", 0.25, 0.25, 0.25]], "relaxed_in": "r²SCAN0", "starting_structure": "a measured one from the Crystallography Open Database"}, "notes_on_the_results": {"notes": ["Optical vibrations at Γ in cm⁻¹: 183 (×3). Its kinetic energy is 51% In and 49% Sb. In a polar crystal these are the transverse frequencies.", "Each element's frequency in cm⁻¹, if one of its atoms moved in every primitive cell, all in step, with the other atoms held, as a root mean square over sites and directions: In 131 and Sb 127. The root mean square of all the frequencies at Γ, with the three acoustic ones as zero, is 129 cm⁻¹."]}, "run_times": {"this_calculation": ["Our DFT code, r²SCAN0 DFPT Γ-point phonons with their ground state (2 atoms, 8×8×8 k-mesh): 91 s on 32 vCPUs (AMD EPYC)."]}}